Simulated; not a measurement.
{"formula": "Mg2Mn3TiS8", "space_group": "C2/m", "property": "electric field gradients and quadrupole couplings", "method": {"name": "r²SCAN", "program": "dft", "known_error": "In our tests on 74 crystals, none a known magnet or with a U, 83 quadrupole couplings lay typically 10% from the measured ones, but small ones can be far off, and in four salts with nearly degenerate d orbitals Fe's Mössbauer splittings were mostly 1.6 to 3 times too large."}, "notes": ["The gradients are for atoms at rest. Vzz is the tensor's principal value of largest size. A coupling is the size of eQVzz/h, for the isotope's tabulated quadrupole moment Q (Stone, IAEA, INDC(NDS)-0833, 2021). A site's number counts its element's sites in the structure's order.", "The gradients are those of the magnetic state, whose order, uneven filling of the orbitals or slight distortion can give a site a gradient or an asymmetry that the structure's symmetry forbids. Where it makes a site's atoms differ, the largest is given. An NQR line leaves out the hyperfine field of that order, which would split it.", "The remaining notes are on the crystal's structure and ground state.", "Without a U, r²SCAN can turn an insulating sulfide or selenide with moments into a metal, as r²SCAN did GaV₄S₈ in our tests, though most such metals had no gap in HSE06 either.", "r²SCAN can give a metal moments that are too large, or that the real one lacks, and can choose the wrong order."], "caution": "Some of these results are doubtful; see the notes after them.", "structure": {"cell": {"a": 12.384, "b": 7.467, "c": 7.477, "beta": 127.08}, "sites": [["Mg", "4i", 0.3762, 0, 0.6117], ["Mn", "2a", 0, 0, 0], ["Mn", "4e", 0.25, 0.25, 0], ["Ti", "2c", 0, 0, 0.5], ["S", "4i", 0.2427, 0, 0.7513], ["S", "4i", 0.2443, 0, 0.2064], ["S", "8j", 0.0092, 0.2256, 0.7511]], "relaxed_in": "r²SCAN", "starting_structure": "a calculated one from the Materials Project"}, "values": {"sites": {"Mg": {"Vzz_1e21_V_per_m2": 0.45, "asymmetry": 0.44, "isotope": "25Mg", "quadrupole_coupling_size_MHz": 2.19, "highest_NQR_line_MHz": 0.634}, "Mn1": {"Vzz_1e21_V_per_m2": -1.48, "asymmetry": 0.39, "Vzz_axis": "at 24° to its shortest bond (to S)", "isotope": "55Mn", "quadrupole_coupling_size_MHz": 11.8, "highest_NQR_line_MHz": 3.43}, "Mn2": {"Vzz_1e21_V_per_m2": -1.0, "asymmetry": 0.78, "Vzz_axis": "towards a neighbouring S", "isotope": "55Mn", "quadrupole_coupling_size_MHz": 7.97, "highest_NQR_line_MHz": 2.19}, "Ti": {"Vzz_1e21_V_per_m2": -2.28, "asymmetry": 0.12, "isotope": "49Ti", "quadrupole_coupling_size_MHz": 13.6, "highest_NQR_line_MHz": 2.91}, "S1": {"Vzz_1e21_V_per_m2": -1.97, "asymmetry": 0.38, "isotope": "33S", "quadrupole_coupling_size_MHz": 3.31, "highest_NQR_line_MHz": 1.69}, "S2": {"Vzz_1e21_V_per_m2": 2.53, "asymmetry": 0.34, "isotope": "33S", "quadrupole_coupling_size_MHz": 4.25, "highest_NQR_line_MHz": 2.16}, "S3": {"Vzz_1e21_V_per_m2": 3.59, "asymmetry": 0.22, "isotope": "33S", "quadrupole_coupling_size_MHz": 6.02, "highest_NQR_line_MHz": 3.04}}}, "ground_state": {"method": "r²SCAN", "program": "dft", "energy_above_hull_meV_per_atom": 62, "magnetic_order": "ferrimagnetic"}, "notes_on_the_results": {"notes": ["By Löwdin's projections, Mn1's d orbitals hold 5.32 electrons, and dxy + dx²−y² − (dxz + dyz)/2 − dz² is +0.04, with z along the axis of Vzz; Mn2's d orbitals hold 5.31 electrons, and dxy + dx²−y² − (dxz + dyz)/2 − dz² is 0.00, with z along the axis of Vzz. These counts move charge from anions to cations, so they compare only between sites with like neighbours, and to about 0.03 electron. A positive imbalance makes Vzz more positive, but uneven p orbitals, which aren't counted, often outweigh it.", "At Mg, Ti, S1, S2 and S3, a coarser mesh of k-points may change the gradient by up to a quarter, or by 0.04 × 10²¹ V/m² where it is small.", "The remaining notes are on the crystal's structure and ground state.", "The crystal's relaxation began in space group R-3m with 14 atoms in the primitive cell, and didn't keep that symmetry.", "Against the structure on which the magnetic orders were first compared, the lowest one's relaxation strains the crystal by up to 4.6% and shifts atoms by up to 0.11 Å."]}, "run_times": {"this_property": ["r²SCAN single point with electric field gradients, 2 runs (14 atoms, spin-polarised): 46 s (7×7×7 k-mesh) and 73 s (9×9×9 k-mesh) on 16 vCPUs (AMD EPYC).", "r²SCAN single point (14 atoms, 7×7×7 k-mesh, spin-polarised): 62 s on 16 vCPUs (AMD EPYC).", "Together these used 48 vCPU-minutes."]}}